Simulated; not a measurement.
{"formula": "Ca9CdO10", "space_group": "C2/m", "property": "relaxed structure and formation energy", "method": {"name": "r²SCAN", "program": "dft", "known_error": "On oxides and halides in our tests, it missed measured formation enthalpies by 0.07 eV per atom and volumes by 1% on average. Its competing phases and elements may have used any of our builds. Put on one zero, their energies agreed within 0.13 meV per atom in nine of ten, but about one magnetic run in fifty ended in another state."}, "notes": ["A learned potential took the relaxation's first steps, and DFT finished it. No distortion of lower symmetry was looked for, except any that an order of spins or orbitals brings, so the crystal may be unstable against one.", "The hull is built from a list of measured and predicted phases of these elements, in the same method. Most of those were relaxed by a learned potential and then loosely by DFT, which in a few left the potential's cell as it was.", "A label such as Ca1 counts that element's sites, in the structure's order.", "The formation energy is relative to fcc Ca, hcp Cd and O₂ molecules.", "Our list of phases has no other structure of this formula, so none was compared.", "The gap in r²SCAN is typically 20 to 30% too narrow, by our tests."], "caution": "Some of these results are doubtful; see the notes after them.", "values": {"formation_energy_eV_per_atom": -3.028, "energy_above_hull_meV_per_atom": 0, "cohesive_energy_eV_per_atom": 5.44, "band_gap_eV": 4.19, "density_g_per_cm3": 3.84, "volume_Å3_per_atom": 13.68, "magnetic_order": "none", "dimensions_of_bonding": 3, "is_polar": false, "nearest_neighbours_Å": {"Ca–O": 2.37, "Cd–O": 2.41}, "neighbours": {"Ca1, Ca2, Ca3, Ca4 and Ca5": "6 O at 2.37 to 2.41 Å [CaO₆ octahedron]", "Cd": "6 O at 2.41 Å [CdO₆ octahedron]", "O1 and O2": "5 Ca at 2.37 to 2.39 Å and 1 Cd at 2.41 Å", "O3": "6 Ca (3 at 2.39, 2 at 2.40 and 1 at 2.41 Å)"}, "shortest_distances_of_other_pairs_Å": {"Ca–Ca": 3.35, "Ca–Cd": 3.37}, "lowest_mixture_of_other_formulas": [{"formula": "Ca10CdO11", "space_group": "P-1", "share_of_atoms": 0.88, "formation_energy_eV_per_atom": -3.045, "structure_is_by_analogy": true}, {"formula": "Ca5CdO6", "space_group": "C2/m", "share_of_atoms": 0.12, "formation_energy_eV_per_atom": -2.901, "structure_is_from": "OQMD"}], "energy_above_that_mixture_meV_per_atom": 0}, "structure": {"cell": {"a": 5.859, "b": 16.909, "c": 5.859, "beta": 109.48}, "sites": [["Ca", "2a", 0, 0, 0], ["Ca", "4g", 0, 0.2006, 0], ["Ca", "4g", 0, 0.4008, 0], ["Ca", "4h", 0, 0.0994, 0.5], ["Ca", "4h", 0, 0.301, 0.5], ["Cd", "2d", 0, 0.5, 0.5], ["O", "4i", 0.2477, 0, 0.7522], ["O", "8j", 0.2481, 0.1006, 0.248], ["O", "8j", 0.2501, 0.1998, 0.75]], "relaxed_in": "r²SCAN", "before_relaxation": {"source": "a guess, made by putting other elements into another crystal's structure, and relaxing or resizing it with learned potentials", "space_group": "C2/m", "cell": {"a": 5.864, "b": 16.923, "c": 5.862, "beta": 109.51}, "sites": [["Ca", "2a", 0, 0, 0], ["Ca", "4g", 0, 0.2006, 0], ["Ca", "4g", 0, 0.4009, 0], ["Ca", "4h", 0, 0.0994, 0.5], ["Ca", "4h", 0, 0.3011, 0.5], ["Cd", "2d", 0, 0.5, 0.5], ["O", "4i", 0.2483, 0, 0.7518], ["O", "8j", 0.2485, 0.1003, 0.2484], ["O", "8j", 0.2499, 0.1998, 0.75]]}}, "notes_on_the_results": {"notes": ["Through its 6 O, each Ca shares edges with 10 to 12 Ca and 0 to 2 Cd, and corners with 4 to 6 Ca (Ca–O–Ca 179 to 180°) and 0 to 2 Cd. Through its 6 O, Cd shares edges with 12 Ca, and corners with 6 Ca.", "The relaxed crystal is itself among the listed phases, one built by analogy with a form of CdMn₉O₁₀.", "No moments survive from a start with parallel spins.", "Whether the band gap is direct is left open, since the calculated cell is nearly 10 copies of a smaller one, whose bands it folds together."]}, "run_times": {"relaxation_and_ground_state": ["The learned potential PET-MAD, first guess at the structure, which DFT may not use (20 atoms): 9 s on 4 vCPUs (AMD EPYC).", "r²SCAN single point (20 atoms, 40 k-points, spin-polarised): 32 s on 4 vCPUs (Intel Xeon).", "r²SCAN single point (20 atoms, 162 k-points): 10 s on 16 vCPUs (AMD EPYC).", "r²SCAN relaxation (20 atoms, 40 k-points, 4 steps): 6 s on 16 vCPUs (AMD EPYC).", "r²SCAN single point with band energies, 2 runs (20 atoms, 40 k-points): 9 s (bands at 34 k-points) and 10 s (bands at 92 k-points) on 16 vCPUs (AMD EPYC).", "Together these used 12 vCPU-minutes."]}}